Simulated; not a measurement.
{"formula": "BiRhS", "space_group": "P2_13", "property": "self-trapping of a carrier as a small polaron", "of": {"carrier": "hole"}, "method": {"name": "r²SCAN supercell at one k-point, searched from several distortions in PBEsol, with the carrier's self-interaction avoided by taking its energy from an orbital of the distorted, neutral cell and its forces from a run with a twentieth of it", "program": "VASP 6.6.1, with our DFT code for the permittivities", "known_error": "In 34 cases in oxides and halides, of which only three were free holes, it agreed with measurement on whether a carrier traps itself."}, "notes": ["A starting distortion around a single atom was calculated for Rh, Bi and S. Much of the valence-band top lies on Rh.", "The values leave out spin–orbit coupling.", "The remaining notes are on the crystal's structure and ground state.", "Without spin–orbit coupling, the gap in r²SCAN of a compound of Pb, Bi or Po can be far wider than the real one, as it is in PbTe and Bi₂Te₃.", "With spin–orbit coupling a gap in r²SCAN is usually too narrow, so it needn't be nearer the real one than the gap without."], "values": {"trapping_energy_eV": 0.0}, "structure": {"cell": {"a": 6.183}, "sites": [["Bi", "4a", 0.3723, 0.3723, 0.3723], ["Rh", "4a", 0.0205, 0.0205, 0.0205], ["S", "4a", 0.6185, 0.6185, 0.6185]], "relaxed_in": "r²SCAN", "starting_structure": "a calculated one from the Materials Project"}, "ground_state": {"method": "r²SCAN", "program": "our DFT code", "energy_above_hull_meV_per_atom": 0, "magnetic_order": "none"}, "notes_on_the_results": {"notes": ["The supercell has 48 atoms, and its images lie 10.7 Å apart. In that cell, at one mean-value k-point, away from Γ, VASP relaxed four starting distortions with PBEsol, in which none bound the hole, and then the likeliest of them with r²SCAN. In r²SCAN, at that k-point, the undistorted cell's highest filled orbital is 51% on Rh, 29% on Bi and 20% on S, counting only what lies within spheres about the atoms.", "No self-trapped hole was found. From the likeliest starting structure it spread too far to count as localised in both functionals, even when the forces that it exerts on the atoms were artificially increased. So the trapping energy is given as 0. A large polaron, wider than the cell, isn't ruled out."]}, "run_times": {"this_property": ["Our DFT code, r²SCAN DFPT Γ-point phonons, permittivity and Born charges with their ground state (12 atoms, 5×5×5 k-mesh, further k-points of its own for the field's response): 50 s on 16 vCPUs (AMD EPYC)."]}}